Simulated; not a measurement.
{"material": "amorphous SiO₂/largely crystalline HfO₂ with an oxide layer of 75% Sm and 25% Ti", "family": "dipole layers between amorphous silica and largely crystalline hafnia", "design": {"dopant": "Ti", "codopant": "Sm", "share": 75}, "added_cations_1e14_per_cm2": {"Sm": 5.44, "Ti": 1.81}, "method": "Learned potentials made this structure. NEP89 quenched the two films, and PET-MAD relaxed them, and then, with every mass set to 25 u, melted the middle of the stack at 5000 K, held it at 3200 K for 4.5 ps, cooled it to 1400 K in 9 ps and then to 100 K, and relaxed it. r²SCAN in our DFT code at 500 eV (PAW, Γ point, dipole correction) then relaxed it for up to 12 steps, towards 0.12 eV/Å. Atoms tagged 0 stayed where the potentials put them, and those tagged 2 moved as one body. The undoped stacks' and crystalline oxides' values were calculated beforehand in our DFT code, with the same PAW files. A threshold shift is the vacuum step of a blank, which is the same stack with a layer of HfO₂, less this stack's. The learned potential is poor for open 4f shells, so it melted Y in place of Sm, and only the DFT relaxation tells the two apart. There Sm is trivalent, with its 4f electrons held in the core, so their levels are left out of the gap.", "check_against_measurements": "This method missed its check: for six elements, differences between mean shifts were 0.32 V off, where 0.25 was allowed and predicting no change gives 0.44. That supports a large change's direction, and not its size. The other quantities are unchecked. No measured shift was compared for Sm. Measured with Ti alone, in other stacks: about +0.25 V for 1 nm of its oxide (Maeng et al., Applied Physics Letters 96, 082905, 2010).", "limits": "There is no silicon channel, gate metal or fixed charge, and the layer was put at the interface by hand. The potentials have no explicit long-range electrostatics. PET-MAD's energies favour large dipoles more than r²SCAN's do, so it probably exaggerates differences between layers. The slab's free faces can set its gap. The melt's height is fixed by an assumed volume for each oxide, which the added thickness mostly repeats.", "note": "This is one small glass. Its step scatters from glass to glass by 0.6 to 1.2 V, depending on the layer, so only the mean of many is a prediction. A state's shares are as our DFT code divides it among the atoms, and another division would give other shares.", "caution": "Some of these results are doubtful; see the notes after them.", "zero_of_the_shifts": "The blank only adds HfO₂ to HfO₂, which should shift nothing, yet its vacuum step lies 0.26 ± 0.05 V from that of the stack with no layer, for an unknown cause. So the zero of these shifts is unsure by about that much, and those from the blank were mostly more negative than the measured ones.", "threshold_shift_of_all_cells_V": {"mean": -0.375, "standard_error": 0.073, "cells": 128, "mean_from_the_stack_with_no_layer": -0.11}, "r2SCAN": {"vacuum_step_hafnia_less_silica_eV": -1.508, "slab_gap_eV": 4.133, "highest_filled_state_shares": {"O": 0.94, "Si": 0.03, "Hf": 0.0, "Sm": 0.01, "Ti": 0.01}, "lowest_empty_state_shares": {"O": 0.24, "Si": 0.0, "Hf": 0.06, "Sm": 0.02, "Ti": 0.68}, "threshold_shift_V": 0.481, "largest_force_left_eV_per_angstrom": 0.093, "dopants": {"Sm": {"effective_coordination_number": 5.36, "oxygen_bond_angstrom": 2.337, "share_of_its_oxygens_on_Si": 0.43, "share_of_its_oxygens_on_Hf": 0.7}, "Ti": {"effective_coordination_number": 4.34, "oxygen_bond_angstrom": 1.849, "share_of_its_oxygens_on_Si": 0.2, "share_of_its_oxygens_on_Hf": 0.7}}, "Si_O_Si_bridges": 41, "oxygens_on_one_Si": 14, "O_O_bonds": 0}, "structure_from_the_learned_potentials": {"cell_angstrom": [10.5, 10.5, 29.0], "elements": "O Si O Si O O O O O O Si O Si O O O O Si O Si O O O Si O O Si O O O O Si Si Si O O Si O Si O O O O O O O Si Si Si O Si O Si Si O Si O O O O Si O Si Si O O O O O O Si O O Hf O O O O O O O Hf O O Hf O O Hf Hf Hf Hf O O O O O Hf O O O O O Hf O Hf Hf Hf O Hf O Hf Hf O O O Hf O Hf Hf O O O O Hf O O O O O O Hf O O Hf O O Hf O O Hf Hf O O O Sm O O O Sm O Sm O O O O Ti Sm O O O Sm Sm O Ti O", "tags": "100011000101101101011011100110011111000111001110001001111000010000000100112112122211122211122211212112212121122112112112212212222112221121122211111111111111111111111", "positions_angstrom": [[1.012, 3.287, 10.086], [8.499, 0.38, 6.357], [6.005, 5.307, 7.949], [9.253, 5.872, 6.892], [6.031, 6.143, 14.334], [6.773, 3.528, 9.982], [2.183, 1.842, 8.138], [8.112, 10.235, 7.8], [0.698, 2.908, 6.217], [6.43, 8.953, 9.254], [9.8, 2.844, 7.064], [9.973, 5.434, 10.089], [0.976, 1.919, 9.238], [5.594, 0.103, 7.33], [0.632, 1.846, 12.673], [8.365, 2.128, 11.51], [1.512, 9.627, 7.806], [6.732, 8.269, 10.67], [10.091, 1.973, 8.401], [9.089, 6.758, 9.788], [4.274, 4.04, 9.594], [7.318, 10.379, 5.345], [6.685, 0.986, 9.652], [3.783, 4.981, 10.809], [7.676, 9.038, 11.791], [7.854, 5.862, 6.06], [1.434, 7.113, 6.042], [9.277, 7.811, 13.386], [2.944, 8.474, 9.768], [1.994, 0.681, 5.777], [9.397, 4.352, 7.43], [9.294, 8.682, 12.034], [0.91, 0.519, 11.861], [0.647, 4.624, 10.876], [6.879, 3.07, 13.941], [4.357, 6.431, 10.399], [5.011, 2.874, 6.142], [5.503, 6.865, 5.842], [4.252, 7.87, 5.849], [7.523, 6.862, 10.341], [5.31, 8.422, 11.5], [0.975, 0.686, 10.245], [9.069, 6.907, 8.155], [4.816, 9.271, 5.134], [9.8, 7.949, 10.653], [3.02, 7.718, 12.406], [4.639, 9.418, 18.911], [2.5, 8.381, 8.198], [2.096, 2.129, 6.533], [8.59, 2.023, 6.334], [3.807, 7.828, 11.009], [5.71, 4.23, 5.561], [5.738, 3.947, 8.825], [5.904, 1.788, 13.54], [6.644, 0.788, 17.703], [6.953, 2.097, 10.796], [5.784, 1.749, 11.925], [1.685, 7.072, 7.662], [0.053, 6.23, 5.924], [9.991, 10.393, 6.051], [1.025, 9.971, 6.276], [2.15, 5.324, 10.972], [6.66, 10.376, 8.512], [6.28, 5.552, 6.348], [3.852, 8.416, 7.316], [5.303, 1.534, 5.26], [3.381, 3.003, 6.108], [5.571, 2.79, 7.686], [1.128, 8.597, 5.448], [3.444, 8.43, 19.397], [5.718, 0.02, 5.707], [2.946, 6.941, 5.357], [1.229, 5.323, 20.275], [6.972, 6.098, 16.098], [6.449, 9.326, 22.047], [10.193, 9.981, 12.237], [8.254, 4.35, 16.075], [6.446, 4.079, 22.048], [6.228, 5.953, 17.974], [8.199, 3.753, 23.859], [8.199, 9.005, 23.86], [4.697, 5.194, 22.342], [0.668, 8.89, 16.852], [1.061, 10.375, 20.077], [10.089, 1.116, 19.653], [9.948, 9.328, 22.043], [1.205, 1.311, 23.806], [8.197, 10.442, 22.333], [2.775, 6.538, 19.789], [4.875, 4.443, 14.221], [4.796, 4.347, 18.105], [9.951, 1.353, 21.852], [4.699, 1.311, 23.806], [2.945, 4.08, 22.049], [5.97, 3.16, 19.164], [8.887, 6.802, 16.457], [4.699, 10.441, 22.334], [4.847, 0.103, 20.038], [1.196, 3.751, 23.866], [4.263, 4.549, 12.28], [4.744, 5.7, 20.089], [6.448, 6.604, 21.857], [2.947, 7.857, 23.438], [8.189, 5.461, 20.217], [2.947, 2.604, 23.433], [10.484, 0.488, 16.08], [9.948, 2.607, 23.434], [5.624, 4.183, 16.257], [1.544, 3.76, 18.138], [1.193, 9.004, 23.86], [1.198, 5.192, 22.341], [9.967, 6.483, 19.67], [0.385, 2.831, 19.4], [2.95, 1.357, 21.846], [8.166, 0.489, 20.179], [1.779, 9.477, 18.375], [4.694, 3.751, 23.862], [10.144, 7.88, 15.245], [6.706, 6.758, 19.736], [9.951, 4.076, 22.047], [8.191, 1.314, 23.804], [1.47, 7.986, 14.371], [1.204, 6.564, 23.81], [1.197, 10.444, 22.333], [1.508, 0.848, 17.489], [2.952, 6.607, 21.854], [2.946, 9.332, 22.052], [9.947, 6.603, 21.856], [8.2, 6.563, 23.812], [10.481, 5.338, 18.079], [6.413, 1.333, 19.624], [6.446, 1.354, 21.848], [4.699, 9.001, 23.86], [6.449, 7.855, 23.438], [4.155, 9.572, 14.54], [9.406, 0.532, 17.848], [9.948, 7.859, 23.436], [2.952, 5.358, 18.18], [8.463, 7.793, 19.179], [6.446, 2.606, 23.432], [8.2, 5.193, 22.339], [4.698, 6.561, 23.816], [0.191, 5.823, 14.953], [3.394, 2.892, 17.643], [7.36, 2.295, 16.028], [3.176, 5.056, 14.792], [2.323, 10.328, 12.261], [3.814, 10.008, 17.633], [1.851, 5.96, 13.441], [0.208, 4.595, 12.428], [7.875, 9.288, 17.535], [4.537, 2.247, 14.365], [6.55, 0.518, 14.316], [9.29, 1.847, 15.187], [9.075, 9.586, 15.589], [9.954, 4.961, 16.343], [3.342, 1.1, 16.106], [6.653, 8.148, 16.022], [1.705, 0.203, 14.92], [1.062, 7.716, 19.314], [6.134, 8.828, 14.064], [9.399, 2.876, 13.183], [0.632, 3.51, 16.436], [2.547, 9.368, 13.778], [6.017, 8.601, 18.858]]}, "structure_after_r2SCAN": {"cell_angstrom": [10.5, 10.5, 29.0], "elements": "O Si O Si O O O O O O Si O Si O O O O Si O Si O O O Si O O Si O O O O Si Si Si O O Si O Si O O O O O O O Si Si Si O Si O Si Si O Si O O O O Si O Si Si O O O O O O Si O O Hf O O O O O O O Hf O O Hf O O Hf Hf Hf Hf O O O O O Hf O O O O O Hf O Hf Hf Hf O Hf O Hf Hf O O O Hf O Hf Hf O O O O Hf O O O O O O Hf O O Hf O O Hf O O Hf Hf O O O Sm O O O Sm O Sm O O O O Ti Sm O O O Sm Sm O Ti O", "tags": "100011000101101101011011100110011111000111001110001001111000010000000100112112122211122211122211212112212121122112112112212212222112221121122211111111111111111111111", "positions_angstrom": [[1.066, 3.298, 10.047], [8.499, 0.38, 6.357], [6.005, 5.307, 7.949], [9.253, 5.872, 6.892], [6.17, 6.105, 14.177], [6.785, 3.535, 9.971], [2.183, 1.842, 8.138], [8.112, 10.235, 7.8], [0.698, 2.908, 6.217], [6.447, 8.925, 9.198], [9.8, 2.844, 7.064], [9.934, 5.387, 10.038], [0.979, 1.917, 9.228], [5.594, 0.103, 7.33], [0.651, 1.863, 12.644], [8.426, 2.095, 11.409], [1.512, 9.627, 7.806], [6.794, 8.287, 10.616], [10.091, 1.973, 8.401], [9.107, 6.745, 9.772], [4.28, 4.054, 9.586], [7.318, 10.379, 5.345], [6.663, 0.979, 9.64], [3.754, 5.059, 10.721], [7.769, 9.102, 11.673], [7.854, 5.862, 6.06], [1.434, 7.113, 6.042], [9.26, 7.783, 13.303], [2.975, 8.496, 9.755], [1.994, 0.681, 5.777], [9.397, 4.352, 7.43], [9.361, 8.679, 11.97], [0.956, 0.542, 11.843], [0.698, 4.671, 10.76], [6.936, 3.118, 13.848], [4.444, 6.474, 10.366], [5.011, 2.874, 6.142], [5.503, 6.865, 5.842], [4.252, 7.87, 5.849], [7.558, 6.86, 10.353], [5.388, 8.465, 11.457], [0.966, 0.683, 10.228], [9.069, 6.907, 8.155], [4.816, 9.271, 5.134], [9.869, 7.922, 10.607], [3.12, 7.788, 12.362], [4.744, 9.36, 18.769], [2.5, 8.381, 8.198], [2.096, 2.129, 6.533], [8.59, 2.023, 6.334], [3.89, 7.876, 10.96], [5.71, 4.23, 5.561], [5.738, 3.947, 8.825], [5.973, 1.836, 13.494], [6.561, 0.556, 17.619], [6.992, 2.092, 10.754], [5.835, 1.754, 11.887], [1.685, 7.072, 7.662], [0.053, 6.23, 5.924], [9.991, 10.393, 6.051], [1.025, 9.971, 6.276], [2.144, 5.468, 10.707], [6.66, 10.376, 8.512], [6.28, 5.552, 6.348], [3.852, 8.416, 7.316], [5.303, 1.534, 5.26], [3.381, 3.003, 6.108], [5.571, 2.79, 7.686], [1.128, 8.597, 5.448], [3.552, 8.38, 19.291], [5.718, 0.02, 5.707], [2.946, 6.941, 5.357], [1.381, 5.234, 20.087], [7.088, 6.046, 15.957], [6.576, 9.254, 21.872], [10.308, 9.928, 12.237], [8.39, 4.333, 15.898], [6.574, 4.007, 21.873], [6.372, 5.892, 17.838], [8.326, 3.681, 23.684], [8.326, 8.933, 23.685], [4.824, 5.122, 22.166], [0.574, 8.901, 16.825], [1.12, 10.298, 19.919], [10.213, 1.101, 19.42], [10.075, 9.255, 21.868], [1.332, 1.239, 23.631], [8.324, 10.37, 22.158], [2.91, 6.49, 19.62], [4.958, 4.464, 14.127], [4.929, 4.309, 17.971], [10.078, 1.281, 21.677], [4.826, 1.239, 23.631], [3.072, 4.008, 21.874], [6.249, 3.06, 18.817], [8.972, 6.8, 16.354], [4.826, 10.369, 22.159], [4.952, 0.04, 19.9], [1.323, 3.679, 23.692], [4.059, 4.668, 12.259], [4.872, 5.56, 19.934], [6.575, 6.532, 21.682], [3.074, 7.785, 23.263], [8.323, 5.365, 20.05], [3.074, 2.532, 23.258], [10.529, 0.509, 15.939], [10.075, 2.535, 23.259], [5.729, 4.169, 16.121], [1.66, 3.782, 18.059], [1.321, 8.932, 23.686], [1.325, 5.12, 22.166], [10.086, 6.419, 19.532], [0.467, 2.831, 19.29], [3.078, 1.285, 21.671], [8.303, 0.385, 19.976], [1.862, 9.408, 18.259], [4.821, 3.679, 23.687], [10.204, 7.873, 15.132], [6.834, 6.679, 19.594], [10.078, 4.004, 21.872], [8.318, 1.242, 23.629], [1.541, 8.008, 14.326], [1.331, 6.492, 23.635], [1.324, 10.371, 22.158], [1.488, 0.798, 17.457], [3.08, 6.535, 21.679], [3.074, 9.26, 21.876], [10.075, 6.531, 21.682], [8.327, 6.491, 23.637], [10.612, 5.333, 17.928], [6.541, 1.256, 19.475], [6.573, 1.282, 21.673], [4.826, 8.929, 23.685], [6.576, 7.783, 23.263], [4.228, 9.616, 14.453], [9.302, 0.828, 17.597], [10.075, 7.787, 23.261], [3.093, 5.362, 17.996], [8.584, 7.727, 19.128], [6.573, 2.534, 23.256], [8.327, 5.121, 22.164], [4.825, 6.488, 23.641], [0.263, 5.82, 14.824], [3.497, 2.858, 17.628], [7.472, 2.198, 16.078], [3.35, 5.118, 14.866], [2.402, 10.396, 12.211], [3.864, 9.92, 17.509], [2.027, 5.94, 13.359], [0.35, 4.651, 12.324], [8.02, 9.21, 17.448], [4.574, 2.303, 14.236], [6.599, 0.597, 14.332], [9.387, 1.857, 15.043], [9.136, 9.608, 15.392], [10.084, 4.922, 16.208], [3.468, 1.105, 16.003], [6.716, 8.074, 15.941], [1.769, 0.192, 14.846], [1.186, 7.643, 19.182], [6.279, 8.842, 13.956], [9.393, 3.029, 13.117], [0.788, 3.492, 16.328], [2.623, 9.384, 13.697], [6.093, 8.488, 18.763]]}, "notes_on_the_results": {"known_limit": "Where our DFT code holds a lanthanide's 4f shell in the core, it uses pslibrary's PAW files with an added f projector. That projector was set by agreement with VASP, so a repeat in VASP isn't wholly independent. "}, "run_times": ["melt and quench of 2 cells with the learned potential PET-MAD, 64 runs (165 atoms): 2,816 to 5,030 s each on 4 vCPUs (AMD EPYC, Intel Xeon).", "r²SCAN relaxation in our DFT code, 128 runs (165 atoms): 167 to 1,316 s each on 16 vCPUs (AMD EPYC, Intel Xeon).", "HSE06 single point in our DFT code, 4 runs (165 atoms): 504 to 948 s each on 16 vCPUs (AMD EPYC, Intel Xeon)."]}